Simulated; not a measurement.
{"fragment": "BH3", "formula": "BH3", "covered_by": "B*, 22 in the cell, or 21.3 a nm²", "face": "Ir(111)", "about": "Part of a network of reactions for the thermal atomic layer deposition of Ir on itself. The slab was cut from the crystal at rev-vdW-DF2's lattice (a = 3.859 Å), and is 11.1 Å thick, with its lowest 67% of atoms held. In rev-vdW-DF2's tests of this slab with Cl, CO and an adatom, a finer k-mesh than the energies' moved an energy of adsorption by up to 0.02 eV (1.0%), a wider cell (where the site was the same) by 0.05 eV (2.3%), and more held layers by 0.06 eV (2.9%), where the percentages are of those energies' mean size.", "method": "Plane-wave PAW DFT in our DFT code. rev-vdW-DF2 made the structures and vibrations, from starts that learned potentials proposed, and r²SCAN+rVV10, optB88-vdW and RPBE are single points on those structures. optB88-vdW is close kin to rev-vdW-DF2, so their agreement shows little. RPBE has no dispersion, so it binds large fragments too weakly, to the slab and to each other. A star marks what is adsorbed. Energies are electronic, with no zero-point energy unless they say so. PET-MAD ran with D3 dispersion. The slab is Ir96, with its lowest 64 atoms held, in a cell of 1.03 nm² by 30 Å, with a dipole correction. Its k-mesh is 2×2 shifted for structures and 3×3 shifted for energies, which are extrapolated from a Gaussian smearing of 0.2 eV. Each energy had a search for lower electronic states. rev-vdW-DF2's also tested for a magnet, and the other methods have spin only where it found one. In a bond or a structure the slab's atoms are marked (s) and the layer's (l), and z is from the slab's highest atom under the layer alone. Atoms count as bonded within 1.22 times the sum of their covalent radii plus 0.1 Å, and hollows of different stacking aren't told apart. Wavenumbers are with the slab held still, so by the reduced mass the stretch of a bond to one of its atoms is too low, by up to about half where that atom is much the lighter. The layer is held still too, so the stretch of a heavy atom's bond to one of its light atoms can be several times too low. The layer serves as the surface. Its atoms stay near their places in the lowest arrangement found in which all touch the slab, and none of the slab's moves by over about 1.8 Å. Each energy is taken against that layer alone. Whatever the equation names is added to the whole layer. Whether such a layer would form, or last at a process's temperature, isn't tested here.", "the_layer_alone_in_rev-vdW-DF2": {"copies_by_their_bonds": {"B to 3 Ir": 10, "B to 2 Ir": 6, "B to 1 Ir": 5, "B to 7 Ir": 1}, "contacts_of_bonding_length_between_copies": {"B–B": 33}, "copies_under_a_slab_atom": 1, "it_rebuilds_the_face": "It moves atoms of the slab by up to about 1.4 Å."}, "known_errors": ["Against 9 binding energies of H, O and small molecules on Ru, Rh and Ir, derived from measurements, the mean absolute error was 0.33 eV (29% of the mean size) in rev-vdW-DF2, 0.49 (43%) in r²SCAN+rVV10, 0.33 (29%) in optB88-vdW and 0.29 (25%) in RPBE. In rev-vdW-DF2, all of them were too strong. RPBE's error is mostly that of NH₃ and two alkanes, which it binds too weakly or not at all. In rev-vdW-DF2, 7 differences between them of over 0.2 eV (0.61 on average) were 25% off, and 100% had the right sign. So rev-vdW-DF2 missed our pass mark (0.2 eV and 25%, with differences under 50% off and 85% right in sign). Trends between faces are barely tested. No measured case had a halogen, a precursor or a large ligand, or was on Mo or a compound.", "That check is of clean faces. Among spectators only two values were checked, water's binding among O on Ru and CO's barrier to burning among O on Rh (with 0.44 of a layer, against the measured 0.5), and the mean absolute error was 0.18 eV (20% of the mean size) in rev-vdW-DF2, 0.33 (37%) in r²SCAN+rVV10, 0.18 (21%) in optB88-vdW and 0.27 (30%) in RPBE. These are too few for a pass.", "A lower arrangement may exist. A fragment that is no step's reactant has seldom had such a start.", "Of 161 random states and tops on covered faces, a search twice as long from another seed found one lower by over 0.1 eV for 29 (18%), by 1.12 eV at most, and only a higher one for 25. It found one for 1 of the 2 that had none.", "In 14 random cases with no spin in the narrower cells, VASP's r²SCAN+rVV10 gave the saddles' heights over their two ends within 0.008 eV of this program's on average (1.0% of their mean size), and 0.04 eV at worst."], "search": "The learned potential PET-MAD relaxed 32 starts, and then 16 changes to the lowest. Another learned potential relaxed the lowest again, with more starts. DFT relaxed 6 of the proposed structures. The given state is from one that was taken from the path of a step.", "reaction": "BH3(g) → BH3*", "its_energy_eV": {"covered": {"rev-vdW-DF2": -2.35, "r²SCAN+rVV10": -2.55, "optB88-vdW": -2.1, "RPBE": -1.87, "range": "0.68 eV, 31% of their mean size (0.45 eV without RPBE)", "signs": "agree"}, "clean": {"rev-vdW-DF2": -2.78, "r²SCAN+rVV10": -3.21, "optB88-vdW": -2.49, "RPBE": -2.15}}, "rise_from_the_clean_face_eV": {"rev-vdW-DF2": 0.44, "r²SCAN+rVV10": 0.66, "optB88-vdW": 0.39, "RPBE": 0.28, "range": "0.38 eV, 86% of their mean size (0.27 eV without RPBE)", "signs": "agree"}, "in_rev-vdW-DF2": {"bonded": "B to 3 B; H to 1 B (×2)", "bonded_on_the_clean_face": "B to 3 Ir; H to 1 Ir (×3)", "bonds_to_the_slab_Å": {"B1–B(l)": [1.7, 1.87, 2.02], "H2–B(l)": [1.38], "H3–B(l)": [1.43]}, "own_bonds_Å": {"B1–H2": 1.33, "B1–H3": 1.3, "B1–H4": 1.2}, "bader_charge_e": -0.51, "bader_charges_e": {"B1": 1.14, "H2": -0.58, "H3": -0.54, "H4": -0.52}, "work_function_eV": {"the_layer_alone": 5.32, "with_it": 5.08}, "structure_Å": "B1 0.00 0.00 1.85; H2 0.92 -0.91 2.15; H3 -0.98 -0.68 2.35; H4 0.18 0.99 2.49; B(l) 1.61 -0.83 0.96; B(l) -0.10 0.17 0.16; B(l) -1.60 -0.57 1.06"}, "doubts": ["Some of these results are doubtful; see the notes after them."], "notes_on_the_results": {"doubts": ["BH3* moves an atom of the slab or the layer by 1.05 Å, so it doesn't simply lie on the face as that was cut."]}, "run_times": ["a search for a fragment's layers with the learned potential PET-MAD (120 atoms): 2,383 s on 16 vCPUs (AMD EPYC).", "anneals by molecular dynamics, and relaxations with a learned potential, and not DFT (118 atoms): 111 s on one shared H100.", "relaxations with a learned potential, and not DFT, 2 runs (118 to 122 atoms): 3 to 13 s each on one shared H100.", "rev-vdW-DF2 relaxation of a slab in our DFT code, 11 runs (118 to 122 atoms): 92 to 372 s each on 16 vCPUs (AMD EPYC, Intel Xeon).", "rev-vdW-DF2 single point on a slab in our DFT code, with a search for lower electronic states, 4 runs (118 to 122 atoms): 68 to 1,018 s each on 16 vCPUs (AMD EPYC).", "a search for a fragment's poses with the learned potential PET-MAD (122 atoms): 241 s on 16 vCPUs (Intel Xeon).", "r²SCAN+rVV10 single point on a slab in our DFT code, with a search for lower electronic states, 2 runs (118 to 122 atoms): 249 to 435 s each on 16 vCPUs (AMD EPYC).", "optB88-vdW single point on a slab in our DFT code, with a search for lower electronic states, 2 runs (118 to 122 atoms): 136 to 145 s each on 16 vCPUs (Intel Xeon).", "RPBE single point on a slab in our DFT code, with a search for lower electronic states, 2 runs (118 to 122 atoms): 83 to 87 s each on 16 vCPUs (AMD EPYC).", "rev-vdW-DF2 force constants of an adsorbate by finite differences in our DFT code (122 atoms): 597 s on 16 vCPUs (AMD EPYC)."]}